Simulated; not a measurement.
{"formula": "Mn2Ti3Sb(PO4)6", "space_group": "R3", "property": "effective masses", "method": {"name": "r²SCAN+U without spin–orbit coupling or phonons, as the bare bands' conductivity masses, averaged over each edge's carriers at 300 K", "program": "The DFT code and BoltzTraP2 26.3.1"}, "notes": ["A carrier's mass is the harmonic mean over directions.", "The distance to the next band is the least at one k-point, among the states within 0.1 eV of the edge.", "A density-of-states mass is that of one band with both spins which would hold as many carriers.", "The moments are held in their order, which a real crystal may have lost at 300 K. Another order, even of nearly the same energy, can halve or double a heavy mass.", "Values are capped at 50 mₑ. A heavier mass is only rough, and the interpolation's noise can make it far too light.", "These masses can depend strongly on the U, and with the same U two codes differed by a quarter in one of our tests. Real carriers in such a crystal may hop as small polarons, which are left out.", "Coordinates of k are in the reciprocal axes of the conventional cell.", "The remaining notes are on the crystal's structure and ground state.", "In our tests on oxides, the gap in r²SCAN with a U missed measured ones by 0.5 eV on average, and was about as often too wide as too narrow.", "r²SCAN+U can choose the wrong magnetic order, or give one to a crystal that really has none."], "caution": "Some of these results are doubtful; see the notes after them.", "values": {"electron_mass_mₑ": "over 50", "electron_masses_by_direction_mₑ": {"in the ab plane": "over 50", "along c": "over 50"}, "electron_density_of_states_mass_mₑ": 26, "effective_density_of_conduction_states_at_300_K_per_cm3": 3.4e+21, "conduction_bottom_at": "Γ", "distance_to_the_next_conduction_band_of_its_spin_eV": 0.08, "distance_to_the_conduction_bottom_of_the_other_spin_eV": 0.01, "hole_mass_mₑ": "over 50", "hole_masses_by_direction_mₑ": {"in the ab plane": "over 50", "along c": "over 50"}, "hole_density_of_states_mass_mₑ": 16, "effective_density_of_valence_states_at_300_K_per_cm3": 1.6e+21, "valence_top_at": "zone-boundary point k = (0, 0, 1.5)", "distance_to_the_next_valence_band_of_its_spin_eV": 0.87, "distance_to_the_valence_top_of_the_other_spin_eV": 0.86}, "structure": {"cell": {"a": 8.733, "c": 20.617}, "sites": [["Mn", "3a", 0, 0, 0.0018], ["Mn", "3a", 0, 0, 0.503], ["Ti", "3a", 0, 0, 0.1448], ["Ti", "3a", 0, 0, 0.3512], ["Ti", "3a", 0, 0, 0.6561], ["Sb", "3a", 0, 0, 0.849], ["P", "9b", -0.0055, 0.3094, 0.756], ["P", "9b", 0.0061, 0.7043, 0.2499], ["O", "9b", -0.0181, 0.1737, 0.7042], ["O", "9b", -0.0097, 0.1616, 0.4167], ["O", "9b", 0.0198, 0.8312, 0.925], ["O", "9b", 0.0123, 0.8183, 0.3076], ["O", "9b", 0.09, 0.4058, 0.4911], ["O", "9b", 0.118, 0.6543, 0.8537], ["O", "9b", 0.1679, 0.4814, 0.7424], ["O", "9b", 0.1681, 0.6768, 0.2529]], "relaxed_in": "r²SCAN+U (U = 1.7 eV on Mn and 1.4 eV on Ti)", "starting_structure": "a calculated one from the Materials Project"}, "ground_state": {"method": "r²SCAN+U", "program": "dft", "energy_above_hull_meV_per_atom": 46, "magnetic_order": "ferrimagnetic", "kind_of_order_is_decided_in_this_method": false}, "notes_on_the_results": {"notes": ["The conduction band comes within 0.02 eV of its bottom at the zone-boundary point k = (0, 0, 1.5) too.", "Electrons, whose edge lies at Γ: 1400 mₑ in the ab plane and 860 along c, with a harmonic mean of 1200. Their band comes within 0.02 eV of that edge at the zone-boundary point k = (0, 0, 1.5), where the gap counts as direct. Their density-of-states mass, that of one band with both spins which would hold as many carriers as all their valleys do, is 26.2 mₑ. At the edge's own wavevector, the next band of its spin lies 0.12 eV higher. Among the states within 0.1 eV of the edge, that vertical distance falls to about 0.08 eV. The other spin's edge lies about 0.01 eV higher.", "Holes, whose edge lies at the zone-boundary point k = (0, 0, 1.5): 780 mₑ in the ab plane and 260 along c, with a harmonic mean of 460. Their density-of-states mass, that of one band with both spins which would hold as many carriers as all their valleys do, is 15.6 mₑ. At the edge's own wavevector, the next band of its spin lies 0.87 eV lower. Among the states within 0.1 eV of the edge, that vertical distance is no smaller. The other spin's edge lies about 0.86 eV lower.", "The gap of these bands, 1.03 eV, is well under HSE06's, 1.91, but HSE06 can overstate the gaps of such compounds, so either may be the nearer.", "The remaining notes are on the crystal's structure and ground state.", "The crystal's relaxation moved far from the starting structure.", "The magnetic order is undecided, since the lowest states are too close to rank with confidence."], "on_the_method": {"known_error": "We have no test on magnets or on bands as narrow as its electrons' and holes', whose masses depend strongly on the functional and the U, and whose real carriers often hop as small polarons."}}, "run_times": {"this_property": ["r²SCAN+U single point with band energies, 4 runs (36 atoms, 128 k-points, spin-polarised): from 49 s (bands at 23 k-points) to 6.2 min (bands at 320 k-points) on 16 vCPUs (AMD EPYC), summing to 14 min.", "BoltzTraP2, band interpolation and Boltzmann transport (36 atoms, 9 bands, 23 irreducible k-points): 4 s on 4 vCPUs (Intel Xeon).", "Together these used 3.7 vCPU-hours."]}}